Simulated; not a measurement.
{"formula": "K3(BF4)F2", "space_group": "Cmc2_1", "property": "refractive index and optical absorption", "method": {"name": "r²SCAN by independent particles, moved to HSE06's gap, without excitons, local fields, phonons or spin–orbit coupling", "program": "dft", "known_error": "In our tests on 54 crystals with direct gaps over 1.2 eV, it missed the refractive index measured below the gap by 3% on average, while Abbe numbers were about a quarter too high, and absorption near the edge was often only half the measured."}, "notes": ["The onsets rest on HSE06's gap, which is too narrow in such halides, and leave out excitons, which lower a real edge and so take back part of that error. In our tests on five, that gap lay from 1.5 eV under the measured edge of absorption to 0.3 above it.", "The remaining notes are on the crystal's structure and ground state.", "The gap of a halide in r²SCAN is typically 25 to 35% too narrow, by our tests."], "structure": {"cell": {"a": 11.778, "b": 8.238, "c": 6.848}, "sites": [["K", "4a", 0, 0.0435, 0], ["K", "8b", 0.2261, 0.3487, 0.1087], ["B", "4a", 0, 0.3627, 0.6855], ["F", "4a", 0, 0.2807, 0.509], ["F", "4a", 0, 0.4703, 0.1559], ["F", "8b", 0.0971, 0.316, 0.7931], ["F", "8b", 0.1617, 0.0718, 0.2708]], "relaxed_in": "r²SCAN", "starting_structure": "a calculated one from the Alexandria database"}, "values": {"refractive_index_at_long_wavelengths": 1.35, "electronic_permittivity": 1.84, "refractive_index_at_589_nm": 1.36, "birefringence_at_long_wavelengths": 0.002, "birefringence_at_589_nm": 0.003, "abbe_number": 110, "onset_of_direct_absorption_at_1_per_μm_eV": 7.88, "onset_above_band_gap_eV": 0.09, "onset_of_direct_absorption_at_10_per_μm_eV": 10.11, "direct_absorption_at_589_nm_per_μm": 0, "efficiency_of_an_ideal_solar_cell_0.5_μm_thick_by_direct_absorption_percent": 0.0}, "ground_state": {"method": "r²SCAN", "program": "dft", "energy_above_hull_meV_per_atom": 62, "magnetic_order": "none"}, "notes_on_the_results": {"notes": ["Every transition is moved up by 1.32 eV, which makes the least direct gap 7.80 eV, as in HSE06. That is also its band gap, to within 0.02 eV.", "The transition across r²SCAN's least direct gap, at Γ, is weak: its Kane energy 2|p|²/m is 0.55 eV, as a mean over polarisations (1.7 along a, 0.00 along b and 0.00 along c). The first transition at that point whose mean Kane energy is 1 eV or more lies 3.06 eV higher.", "Some polarisation reaches 1 per μm at 7.82 eV, and at 7.91 eV all of them do, a spread of 0.09 eV. By axis, it is first reached at 7.82 eV along a, 7.91 eV along b and 7.88 eV along c.", "Up to 15 eV, the mean ε₂, smoothed by 0.1 eV, has peaks of 1.2 at 12.9 eV and 0.91 at 14.2 eV."]}, "run_times": {"this_property": ["HSE06 single point with band energies (20 atoms, 3×3×3 k-mesh, bands at 7 k-points): 34 s on 16 vCPUs (Intel Xeon).", "r²SCAN single point with independent-particle optics (20 atoms, 48 k-points, 24-point k-mesh for the optics, 145 bands, k·p interpolation between the k-points): 68 s on 4 vCPUs (Intel Xeon).", "r²SCAN single point with independent-particle optics (20 atoms, 48 k-points, 1 k-point for the optics, 46 empty bands): 38 s on 4 vCPUs (Intel Xeon).", "Together these used 16 vCPU-minutes."]}}